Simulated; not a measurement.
{"material": "amorphous SiO₂/largely crystalline HfO₂ with an oxide layer of 50% Ce and 50% Li", "family": "dipole layers between amorphous silica and largely crystalline hafnia", "design": {"dopant": "Li", "codopant": "Ce", "share": 50}, "added_cations_1e14_per_cm2": {"Ce": 3.63, "Li": 3.63}, "method": "Learned potentials made this structure. NEP89 quenched the two films, and PET-MAD relaxed them, and then, with every mass set to 25 u, melted the middle of the stack at 5000 K, held it at 3200 K for 4.5 ps, cooled it to 1400 K in 9 ps and then to 100 K, and relaxed it. r²SCAN at 500 eV (PAW, Γ point, dipole correction) then relaxed it for up to 12 steps, towards 0.12 eV/Å. Atoms tagged 0 stayed where the potentials put them, and those tagged 2 moved as one body. The undoped stacks' and crystalline oxides' values were calculated beforehand in the DFT code, with the same PAW files. A threshold shift is the vacuum step of a blank, which is the same stack with a layer of HfO₂, less this stack's.", "check_against_measurements": "This method missed its check: for six elements, differences between mean shifts were 0.32 V off, where 0.25 was allowed and predicting no change gives 0.44. That supports a large change's direction, and not its size. The other quantities are unchecked. No measured shift was compared for Ce. No measured shift was compared for Li.", "limits": "There is no silicon channel, gate metal or fixed charge, and the layer was put at the interface by hand. The potentials have no explicit long-range electrostatics. PET-MAD's energies favour large dipoles more than r²SCAN's do, so it probably exaggerates differences between layers. The slab's free faces can set its gap. The melt's height is fixed by an assumed volume for each oxide, which the added thickness mostly repeats.", "note": "This is one small glass. Its step scatters from glass to glass by 0.6 to 1.2 V, depending on the layer, so only the mean of many is a prediction. A state's shares are as the DFT code divides it among the atoms, and another division would give other shares.", "zero_of_the_shifts": "The blank only adds HfO₂ to HfO₂, which should shift nothing, yet its vacuum step lies 0.26 ± 0.05 V from that of the stack with no layer, for an unknown cause. So the zero of these shifts is unsure by about that much, and those from the blank were mostly more negative than the measured ones.", "threshold_shift_of_all_cells_V": {"mean": -0.729, "standard_error": 0.064, "cells": 121, "mean_from_the_stack_with_no_layer": -0.467}, "r2SCAN": {"vacuum_step_hafnia_less_silica_eV": -1.0, "slab_gap_eV": 0.566, "highest_filled_state_shares": {"Si": 0.0, "O": 0.93, "Hf": 0.06, "Ce": 0.02, "Li": 0.0}, "lowest_empty_state_shares": {"Si": 0.0, "O": 0.04, "Hf": 0.0, "Ce": 0.96, "Li": 0.0}, "threshold_shift_V": -1.082, "largest_force_left_eV_per_angstrom": 0.062, "dopants": {"Ce": {"effective_coordination_number": 4.3, "oxygen_bond_angstrom": 2.206, "share_of_its_oxygens_on_Si": 0.53, "share_of_its_oxygens_on_Hf": 0.58}, "Li": {"effective_coordination_number": 3.34, "oxygen_bond_angstrom": 2.014, "share_of_its_oxygens_on_Si": 1.0, "share_of_its_oxygens_on_Hf": 0.15}}, "Si_O_Si_bridges": 40, "oxygens_on_one_Si": 16, "O_O_bonds": 0}, "structure_from_the_learned_potentials": {"cell_angstrom": [10.5, 10.5, 28.0], "elements": "Si Si Si O O Si O Si O O O O O Si O Si O Si O O O Si O O Si O O O O O Si Si Si O Si Si O Si O O O O Si O Si O O O O O Si Si O O O Si Si O O O Si O O Si O O O O O O O O Hf O O O Hf O O O O O O O O O O O Hf Hf O O O O Hf O Hf Hf Hf Hf Hf O O O O Hf O Hf O Hf Hf O O O O Hf O O Hf O Hf Hf Hf O O Hf Hf O Hf Hf O O O O Hf O O O O O O O O O O O Ce O Ce O Ce Li O Ce O Li O O Li O O Li", "tags": "100000100111101010100010000011111100110000011010001111111110111101101000122212212212222111111221112121211212122211211122211221112212212111221221111111111111111111", "positions_angstrom": [[4.276, 6.481, 11.813], [4.351, 6.326, 8.653], [2.448, 8.462, 7.804], [2.838, 4.144, 5.964], [7.627, 9.33, 5.106], [5.653, 1.527, 7.554], [4.79, 1.059, 8.883], [7.677, 0.293, 5.801], [6.146, 0.677, 6.234], [0.975, 4.12, 12.899], [7.845, 7.292, 13.857], [4.012, 6.314, 10.212], [4.556, 8.079, 12.095], [7.079, 5.138, 5.907], [4.326, 0.113, 13.119], [1.261, 4.443, 6.214], [1.774, 4.142, 10.353], [0.442, 7.311, 6.155], [3.637, 10.144, 10.724], [1.574, 8.473, 6.421], [0.241, 3.421, 5.413], [9.214, 2.897, 5.729], [8.807, 5.537, 11.981], [8.537, 1.519, 5.07], [8.112, 7.9, 5.737], [5.745, 7.101, 8.495], [7.882, 7.853, 7.358], [10.353, 6.924, 7.606], [9.583, 4.272, 9.675], [0.627, 10.37, 11.27], [0.03, 7.598, 9.127], [0.41, 1.073, 10.195], [9.29, 6.917, 14.555], [0.63, 6.284, 9.945], [7.291, 6.694, 8.347], [4.309, 4.074, 6.643], [6.267, 10.188, 11.464], [5.334, 1.042, 14.052], [3.362, 9.729, 8.152], [4.557, 2.524, 6.955], [8.149, 4.062, 5.345], [8.451, 0.153, 7.219], [8.473, 1.536, 8.087], [9.31, 8.189, 9.896], [3.361, 0.347, 9.309], [7.405, 5.312, 7.498], [1.343, 8.553, 8.992], [3.285, 7.091, 7.719], [7.002, 2.208, 8.157], [9.685, 7.836, 5.302], [4.749, 9.7, 11.82], [8.338, 4.785, 10.618], [7.662, 6.102, 9.827], [2.503, 7.393, 15.762], [7.364, 3.533, 11.019], [0.265, 0.032, 12.859], [0.011, 2.786, 12.766], [9.424, 1.079, 9.395], [0.015, 2.328, 11.19], [4.376, 4.826, 8.077], [2.348, 4.261, 11.88], [2.831, 5.794, 12.337], [3.361, 3.105, 12.2], [0.613, 4.75, 9.382], [0.984, 4.418, 7.834], [1.862, 1.121, 9.383], [6.698, 0.182, 14.319], [9.368, 2.627, 7.327], [5.987, 2.287, 13.154], [7.318, 6.586, 5.172], [1.026, 5.926, 5.576], [5.529, 4.662, 5.717], [4.064, 8.274, 16.926], [3.896, 6.448, 21.107], [6.384, 1.202, 22.866], [3.896, 9.947, 21.109], [4.105, 1.191, 17.261], [6.426, 6.448, 20.91], [1.179, 6.444, 20.931], [8.997, 2.909, 13.278], [6.383, 4.699, 22.864], [3.584, 1.194, 22.927], [4.344, 1.482, 15.206], [8.823, 8.196, 22.93], [1.138, 4.694, 22.887], [6.383, 8.204, 22.86], [9.153, 2.941, 21.115], [5.142, 9.963, 17.314], [6.584, 9.936, 18.789], [1.164, 8.861, 15.629], [2.53, 8.217, 18.518], [7.766, 0.995, 18.815], [6.144, 4.655, 15.378], [6.425, 9.955, 20.906], [2.435, 6.445, 22.51], [5.205, 8.196, 19.232], [1.457, 6.528, 18.84], [9.404, 4.916, 17.281], [10.271, 1.193, 21.41], [7.108, 8.893, 15.094], [7.676, 9.946, 22.494], [0.021, 8.207, 19.342], [1.18, 9.946, 20.929], [5.022, 6.47, 17.305], [0.039, 4.825, 19.168], [2.435, 2.943, 22.51], [2.668, 9.926, 16.435], [10.268, 4.692, 21.412], [7.772, 8.284, 19.243], [7.676, 6.446, 22.497], [2.435, 9.945, 22.511], [9.152, 9.944, 21.113], [2.634, 0.954, 18.667], [2.727, 5.183, 18.191], [6.428, 2.944, 20.907], [1.324, 9.974, 18.807], [5.207, 1.156, 19.263], [8.045, 6.435, 17.588], [7.676, 2.942, 22.496], [3.583, 8.195, 22.926], [5.014, 4.697, 21.391], [4.459, 4.495, 17.046], [6.404, 6.607, 18.816], [1.18, 2.939, 20.928], [3.899, 2.946, 21.111], [9.152, 8.204, 17.755], [6.741, 2.665, 18.848], [5.574, 4.689, 19.15], [5.013, 8.199, 21.388], [5.016, 1.197, 21.39], [7.606, 9.336, 16.969], [1.139, 8.196, 22.887], [8.822, 4.692, 22.928], [5.529, 2.738, 17.254], [10.269, 8.195, 21.412], [8.2, 3.632, 17.98], [0.161, 1.182, 19.262], [9.375, 8.216, 15.554], [1.14, 1.197, 22.887], [8.826, 1.192, 22.929], [3.012, 2.932, 17.175], [9.153, 6.445, 21.118], [3.582, 4.697, 22.925], [0.256, 6.854, 13.886], [0.245, 6.683, 17.195], [9.147, 0.024, 12.913], [1.385, 2.905, 18.545], [9.078, 5.429, 15.219], [1.566, 5.35, 15.236], [0.122, 9.654, 17.212], [7.686, 1.341, 12.019], [0.142, 6.28, 12.037], [5.349, 8.248, 15.326], [7.125, 4.766, 13.752], [0.493, 3.869, 16.564], [5.14, 3.504, 11.804], [3.429, 4.786, 15.318], [0.825, 1.517, 13.427], [8.235, 7.461, 11.181], [1.05, 9.521, 13.794], [5.462, 5.53, 12.356], [2.889, 1.685, 13.451]]}, "structure_after_r2SCAN": {"cell_angstrom": [10.5, 10.5, 28.0], "elements": "Si Si Si O O Si O Si O O O O O Si O Si O Si O O O Si O O Si O O O O O Si Si Si O Si Si O Si O O O O Si O Si O O O O O Si Si O O O Si Si O O O Si O O Si O O O O O O O O Hf O O O Hf O O O O O O O O O O O Hf Hf O O O O Hf O Hf Hf Hf Hf Hf O O O O Hf O Hf O Hf Hf O O O O Hf O O Hf O Hf Hf Hf O O Hf Hf O Hf Hf O O O O Hf O O O O O O O O O O O Ce O Ce O Ce Li O Ce O Li O O Li O O Li", "tags": "100000100111101010100010000011111100110000011010001111111110111101101000122212212212222111111221112121211212122211211122211221112212212111221221111111111111111111", "positions_angstrom": [[4.338, 6.475, 11.782], [4.351, 6.326, 8.653], [2.448, 8.462, 7.804], [2.838, 4.144, 5.964], [7.627, 9.33, 5.106], [5.653, 1.527, 7.554], [4.79, 1.059, 8.881], [7.677, 0.293, 5.801], [6.146, 0.677, 6.234], [1.066, 4.082, 12.868], [8.242, 7.469, 13.446], [3.985, 6.322, 10.201], [4.567, 8.072, 12.078], [7.079, 5.138, 5.907], [4.414, 0.104, 13.11], [1.261, 4.443, 6.214], [1.823, 4.154, 10.325], [0.442, 7.311, 6.155], [3.679, 10.137, 10.727], [1.574, 8.473, 6.421], [0.241, 3.421, 5.413], [9.214, 2.897, 5.729], [8.971, 5.457, 11.89], [8.537, 1.519, 5.07], [8.112, 7.9, 5.737], [5.745, 7.101, 8.495], [7.882, 7.853, 7.358], [10.353, 6.924, 7.606], [9.627, 4.254, 9.587], [0.46, 10.374, 11.273], [0.034, 7.601, 9.126], [0.392, 1.073, 10.191], [9.587, 7.003, 14.272], [0.655, 6.284, 9.927], [7.291, 6.694, 8.347], [4.309, 4.074, 6.643], [6.332, 10.155, 11.461], [5.407, 1.174, 13.882], [3.362, 9.729, 8.152], [4.557, 2.524, 6.955], [8.149, 4.062, 5.345], [8.451, 0.153, 7.219], [8.473, 1.536, 8.087], [9.33, 8.197, 9.911], [3.371, 0.336, 9.316], [7.405, 5.312, 7.498], [1.352, 8.549, 8.997], [3.285, 7.091, 7.719], [7.002, 2.208, 8.157], [9.685, 7.836, 5.302], [4.799, 9.68, 11.812], [8.404, 4.771, 10.527], [7.704, 6.104, 9.815], [3.029, 7.483, 15.382], [7.445, 3.524, 10.944], [0.26, -0.01, 12.892], [0.063, 2.789, 12.736], [9.404, 1.097, 9.402], [0.057, 2.357, 11.159], [4.376, 4.826, 8.077], [2.418, 4.208, 11.84], [2.932, 5.724, 12.345], [3.422, 3.038, 12.114], [0.653, 4.754, 9.366], [0.984, 4.418, 7.834], [1.858, 1.084, 9.414], [6.861, 0.495, 14.157], [9.368, 2.627, 7.327], [6.009, 2.339, 12.86], [7.318, 6.586, 5.172], [1.026, 5.926, 5.576], [5.529, 4.662, 5.717], [4.545, 8.433, 16.524], [4.271, 6.612, 20.803], [6.758, 1.365, 22.562], [4.271, 10.111, 20.805], [4.447, 1.356, 17.044], [6.801, 6.612, 20.606], [1.554, 6.608, 20.626], [9.03, 2.894, 13.209], [6.758, 4.863, 22.56], [3.959, 1.358, 22.623], [4.438, 1.733, 14.992], [9.198, 8.36, 22.626], [1.513, 4.858, 22.583], [6.758, 8.368, 22.556], [9.528, 3.105, 20.811], [5.523, 10.157, 16.991], [6.954, 10.131, 18.475], [1.578, 8.87, 15.456], [2.883, 8.394, 18.147], [8.136, 1.18, 18.561], [6.48, 4.787, 15.251], [6.8, 10.119, 20.602], [2.81, 6.609, 22.206], [5.578, 8.372, 18.922], [1.825, 6.711, 18.514], [9.764, 5.076, 16.988], [10.646, 1.356, 21.106], [7.667, 9.209, 14.718], [8.051, 10.11, 22.19], [0.377, 8.345, 19.03], [1.555, 10.11, 20.625], [5.462, 6.648, 16.983], [0.412, 5.025, 18.835], [2.81, 3.107, 22.206], [3.062, 10.016, 16.083], [10.643, 4.856, 21.108], [8.124, 8.486, 18.923], [8.051, 6.609, 22.193], [2.81, 10.109, 22.206], [9.527, 10.108, 20.809], [2.954, 1.066, 18.37], [3.088, 5.498, 17.702], [6.803, 3.108, 20.603], [1.682, 10.084, 18.526], [5.565, 1.324, 18.967], [8.465, 6.594, 17.376], [8.051, 3.106, 22.192], [3.958, 8.359, 22.622], [5.389, 4.861, 21.087], [4.874, 4.652, 16.784], [6.78, 6.79, 18.526], [1.555, 3.103, 20.624], [4.274, 3.11, 20.807], [9.493, 8.4, 17.45], [7.114, 2.834, 18.55], [5.932, 4.851, 18.831], [5.388, 8.363, 21.084], [5.39, 1.361, 21.086], [8.034, 9.616, 16.64], [1.514, 8.36, 22.583], [9.197, 4.856, 22.624], [5.919, 2.855, 16.947], [10.644, 8.359, 21.108], [8.597, 3.78, 17.684], [0.498, 1.322, 18.958], [9.646, 8.294, 15.278], [1.514, 1.361, 22.583], [9.2, 1.356, 22.625], [3.422, 3.149, 17.113], [9.528, 6.608, 20.814], [3.957, 4.86, 22.621], [0.576, 6.865, 13.676], [0.683, 6.902, 16.788], [9.154, -0.123, 13.15], [1.659, 3.017, 18.257], [9.257, 5.555, 14.96], [2.026, 5.481, 15.027], [0.496, 9.798, 16.916], [7.735, 1.351, 11.985], [0.331, 6.248, 11.901], [5.934, 8.457, 15.015], [7.353, 4.883, 13.568], [0.843, 4.003, 16.273], [5.211, 3.575, 11.666], [3.841, 4.788, 15.025], [0.806, 1.495, 13.414], [8.339, 7.483, 11.305], [1.263, 9.528, 13.644], [5.583, 5.562, 12.231], [2.923, 1.653, 13.458]]}, "run_times": ["melt and quench of 2 cells with the learned potential PET-MAD, 64 runs (162 atoms): 2,129 to 5,358 s each on 4 vCPUs (AMD EPYC, Intel Xeon).", "r²SCAN relaxation, 128 runs (162 atoms): 332 to 5,263 s each on 16 vCPUs (AMD EPYC, Intel Xeon).", "HSE06 single point, 4 runs (162 atoms): 456 to 1,578 s each on 16 vCPUs (AMD EPYC, Intel Xeon)."]}